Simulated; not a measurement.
{"formula": "Ag5In2Cl12", "space_group": "C2/m", "property": "electric field gradients and quadrupole couplings", "method": {"name": "r²SCAN+rVV10", "program": "dft", "known_error": "In our tests on 74 crystals, 83 quadrupole couplings of various elements lay typically 10% from the measured ones, and within 25% four times in five, though small ones can be far off."}, "notes": ["The gradients are for atoms at rest. Vzz is the tensor's principal value of largest size. A coupling is the size of eQVzz/h, for the isotope's tabulated quadrupole moment Q (Stone, IAEA, INDC(NDS)-0833, 2021). A site's number counts its element's sites in the structure's order.", "Spin–orbit coupling is left out, which can move the gradients at and beside In. In our tests it moved some heavy elements' by next to nothing, and Bi's in Bi₂Se₃ by over half."], "caution": "Some of these results are doubtful; see the notes after them.", "values": {"sites": {"Ag1": {"Vzz_1e21_V_per_m2": -1.71, "asymmetry": 0.8}, "Ag2": {"Vzz_1e21_V_per_m2": 8.54, "asymmetry": 0.02}, "Ag3": {"Vzz_1e21_V_per_m2": -2.76, "asymmetry": 0.46}, "In": {"Vzz_1e21_V_per_m2": -7.0, "asymmetry": 0.23, "isotope": "115In", "quadrupole_coupling_size_MHz": 131, "highest_NQR_line_MHz": 21.7}, "Cl1": {"Vzz_1e21_V_per_m2": -12.5, "asymmetry": 0.15, "Vzz_axis": "at 88° to its shortest bond (to In)", "isotope": "35Cl", "quadrupole_coupling_size_MHz": 24.7, "highest_NQR_line_MHz": 12.4}, "Cl2": {"Vzz_1e21_V_per_m2": -11.4, "asymmetry": 0.08, "Vzz_axis": "at 87° to its shortest bond (to In)", "isotope": "35Cl", "quadrupole_coupling_size_MHz": 22.6, "highest_NQR_line_MHz": 11.3}, "Cl3": {"Vzz_1e21_V_per_m2": 16.3, "asymmetry": 0.1, "Vzz_axis": "towards a neighbouring Ag", "isotope": "35Cl", "quadrupole_coupling_size_MHz": 32.1, "highest_NQR_line_MHz": 16.1}, "Cl4": {"Vzz_1e21_V_per_m2": 13.3, "asymmetry": 0.44, "Vzz_axis": "towards a neighbouring In", "isotope": "35Cl", "quadrupole_coupling_size_MHz": 26.2, "highest_NQR_line_MHz": 13.5}}}, "structure": {"cell": {"a": 13.661, "b": 7.36, "c": 9.22, "beta": 104.07}, "sites": [["Ag", "2a", 0, 0, 0], ["Ag", "4i", 0.2767, 0, 0.7997], ["Ag", "4i", 0.2923, 0, 0.1254], ["In", "4h", 0, 0.2506, 0.5], ["Cl", "4i", 0.0419, 0, 0.3331], ["Cl", "4i", 0.4623, 0, 0.6745], ["Cl", "8j", 0.13, 0.2437, 0.0262], ["Cl", "8j", 0.1795, 0.2612, 0.6388]], "relaxed_in": "r²SCAN+rVV10", "starting_structure": "a calculated one from the Alexandria database"}, "ground_state": {"method": "r²SCAN+rVV10", "program": "dft", "energy_above_hull_meV_per_atom": 29, "magnetic_order": "none"}, "notes_on_the_results": {"notes": ["By Löwdin's projections, Cl1's p orbital along the axis of Vzz holds 1.94 electrons, and the two across it 1.74 each on average; Cl3's p orbital along the axis of Vzz holds 1.70 electrons, and the two across it 1.92 each on average; Cl4's p orbital along the axis of Vzz holds 1.68 electrons, and the two across it 1.90 each on average. These counts move charge from anions to cations, so they compare only between sites with like neighbours, and to about 0.03 electron. In our tests such counts followed large changes of a gradient, but not always those of about 10%.", "At Ag1, Ag2, Ag3 and In, a coarser mesh of k-points may change the gradient by up to a quarter, or by 0.04 × 10²¹ V/m² where it is small.", "Where the asymmetry is near 1, Vzz's sign and axis say little.", "The remaining notes are on the crystal's structure and ground state.", "By the formula's charges, there are holes on its Ag or its anions, which r²SCAN+rVV10 may spread too far. So the real crystal may have moments or a gap, as most other salts with such holes do in our calculations."]}, "run_times": {"this_property": ["r²SCAN+rVV10 single point with electric field gradients, 2 runs (19 atoms): 27 s (245 k-points) and 28 s (480 k-points) on 16 vCPUs.", "r²SCAN+rVV10 single point (19 atoms, 245 k-points): 68 s on 16 vCPUs (Intel Xeon).", "Together these used 33 vCPU-minutes."]}}